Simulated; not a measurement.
{"series": "Substitutes for Al, and its vacancy, at the 90° Shockley partial (Al core; double period) in AlAs", "what_changes": "the defect", "about": "These values are gathered from the members' own records, and the series may have further members that aren't given here. A pair of members is compared in the methods that have both. The methods disagree on it if two put it in opposite orders, each by more than any stated margin, and it's otherwise too close to tell if one is within that margin. Signs are counted likewise. A percentage is null where the mean size is within the margin. Agreement between methods doesn't show that they're right.", "quantities": [{"quantity": "the binding energy at the best place found, with the Fermi level at mid-gap unless a note says otherwise, in eV (positive for attraction)", "methods_and_checks": ["Plane-wave PAW DFT, on periodic arrays of dislocations 1 to 4 nm apart. r²SCAN relaxed the structures, and the other methods are single points. This kind of calculation missed its small check against measurements. In Si, r²SCAN binds neutral O 44% and neutral B 90% more strongly than measured, and neutral Au 53% more weakly, though measurements average over sites. A weaker check of sites, mostly against images of nitride alloys, passed with 9 of 10: in eight cases in GaN, AlN and diamond (four from one experiment) r²SCAN puts the solute on the observed side of the core, as its size alone would, and in GaN it picks the dislocation that gathers more Al, but not the one that gathers more Mg. Binding energies in other hosts, and the charge levels, are unchecked."], "members": [{"member": "vacancy", "note": "Its charge is +1 at the core and −2 in the perfect crystal. Its record lists doubts.", "r²SCAN": 3.27, "HSE06": 3.57, "dielectric-dependent r²SCAN hybrid": 3.45}, {"member": "Be", "note": "Its charge is +1 at the core and −1 in the perfect crystal. Its record lists doubts.", "r²SCAN": 0.7}, {"member": "B", "dielectric-dependent r²SCAN hybrid": 0.65}, {"member": "C", "note": "Its charge is +1 at the core and 0 in the perfect crystal. The guest has left its site and is bonded to Al, as when it changes places with a neighbour, both at the core and in the perfect crystal. Its record lists doubts.", "r²SCAN": 2.35, "HSE06": 2.48, "dielectric-dependent r²SCAN hybrid": 2.49}, {"member": "Mg", "note": "Its charge is +1 at the core and −1 in the perfect crystal. Its record lists doubts."}, {"member": "Si", "note": "Its charge is +1 at the core and +1 in the perfect crystal. Its record lists doubts.", "r²SCAN": 1.2, "HSE06": 1.16, "dielectric-dependent r²SCAN hybrid": 1.23}, {"member": "P", "note": "Its charge is +2 at the core and +1 in the perfect crystal. The guest has left its site and is bonded to Al, as when it changes places with a neighbour, both at the core and in the perfect crystal. Its record lists doubts.", "r²SCAN": 2.07, "HSE06": 2.16, "dielectric-dependent r²SCAN hybrid": 2.19}, {"member": "Ti", "note": "Its charge is +1 at the core and 0 in the perfect crystal. Its record lists doubts."}, {"member": "Cr", "note": "Its charge is +1 at the core and −1 in the perfect crystal. Its record lists doubts.", "r²SCAN": 1.23, "dielectric-dependent r²SCAN hybrid": 1.25}, {"member": "Mn", "note": "Its charge is +1 at the core and −1 in the perfect crystal. Its record lists doubts.", "r²SCAN": 0.7}, {"member": "Fe", "note": "Its charge is +1 at the core and −1 in the perfect crystal. Its record lists doubts."}, {"member": "Ni", "note": "Its charge is +2 at the core and −1 in the perfect crystal. Its record lists doubts."}, {"member": "Cu", "note": "Its charge is +2 at the core and −1 in the perfect crystal. Its record lists doubts."}, {"member": "Zn", "note": "Its charge is +1 at the core and −1 in the perfect crystal. Its record lists doubts."}, {"member": "Ga", "r²SCAN": 0.36, "HSE06": 0.31, "dielectric-dependent r²SCAN hybrid": 0.35}, {"member": "Ge", "note": "Its charge is +1 at the core and +1 in the perfect crystal. Its record lists doubts.", "r²SCAN": 1.39, "HSE06": 1.33, "dielectric-dependent r²SCAN hybrid": 1.42}, {"member": "As", "note": "Its charge is +2 at the core and +1 in the perfect crystal. Its record lists doubts.", "r²SCAN": 2.01, "HSE06": 2.1, "dielectric-dependent r²SCAN hybrid": 2.13}, {"member": "Cd", "note": "Its charge is +1 at the core and −1 in the perfect crystal. Its record lists doubts."}, {"member": "In", "r²SCAN": 0.35, "HSE06": 0.3, "dielectric-dependent r²SCAN hybrid": 0.34}, {"member": "Sn", "note": "Its charge is +1 at the core and +1 in the perfect crystal. Its record lists doubts.", "HSE06": 1.24, "dielectric-dependent r²SCAN hybrid": 1.31}, {"member": "Au", "note": "Its charge is +2 at the core and −1 in the perfect crystal. Its record lists doubts.", "r²SCAN": 2.04, "HSE06": 2.23, "dielectric-dependent r²SCAN hybrid": 2.18}]}]}